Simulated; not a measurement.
{"property": "adsorption energy", "adsorbate": "F2", "adsorbate_name": "fluorine", "adsorbate_formula": "F2", "surface": "bare wurtzite ZnO(10-10)", "series": ["Adsorption of fluorinating gases on bare wurtzite ZnO(10-10), changing the gas", "Adsorption of F2 on the bare nonpolar faces of hexagonal semiconductors, changing the compound", "Adsorption of F2 on bare oxides, changing the oxide", "Adsorption of F2 on wurtzite ZnO(10-10), changing how the surface is ended"], "definition": "The energy of the slab with one adsorbate, less those of the relaxed clean slab and the free adsorbate, so that a negative one means binding. It has no zero-point, thermal or spin–orbit term.", "method": "Plane-wave PAW DFT, with a dipole correction and Gaussian smearing of 0.01 eV, extrapolated to none. r²SCAN+rVV10 relaxed the slabs at a cutoff of 570 eV with the Γ point. rev-vdW-DF2, RPBE-D3 and HSE06-D3 are self-consistent single points on those structures, at 510 eV. D3 is the dftd3 library's, with zero damping for RPBE and Becke–Johnson damping for HSE06. The free adsorbate is in a box, at Γ. The DFT code's cutoffs are the middle of a smooth edge, and its single points have its search for lower electronic states. The slab's runs have no spin, and that with the adsorbate was tested for a magnetic state. This state may have a partly filled band, so it and the clean slab also had single points with a Γ-centred 3×3 mesh. Those raise its energy in r²SCAN+rVV10 by 0.27 eV (7% of the first value), and give the values here. The structures were relaxed on the first mesh, from which the levels, moments and other properties come too. The lowest few structures were ranked again on the denser mesh, which gives the other relaxed structures' energies.", "slab": "The slab was cut from the bulk crystal, with 4 bilayers, of which the lowest 2 are held. Its back is bare and relaxed. Its cell has 64 Zn and 64 O, and one adsorbate on one side, which is 0.75 per nm².", "search": "The learned potential PET-MAD with D3 proposed poses from 80 starts and 24 further moves, and a second search proposed other sites for a product. DFT took a few steps in 7 trials, and went on to relax 3. The search was for the whole molecule, and didn't look for its reactions, whose products may lie much lower. Starts were put in contact, so a barrier may lie between the gas and a structure here.", "known_errors": "Against 25 measured energies of small molecules on bare MgO, TiO₂ and ZnO, r²SCAN+rVV10 passed our check. It missed them by 0.12 eV on average (20% of their mean), always binding too strongly, and changes between like cases by 0.08 eV (23%). The other methods' errors in the energies were 9% in rev-vdW-DF2, 17% in RPBE-D3, 24% in HSE06-D3 and 19% in ωB97M-V. None of those adsorbates split or took the slab's atoms, so this case counts as unchecked. In 76 adsorptions of molecules on silicon and, less often, its oxide and nitride, mostly weak ones, the mean differences from our values corrected to CCSD(T) were 8% (0.05 eV) for r²SCAN+rVV10, 10% for rev-vdW-DF2, 12% for ωB97M-V, 15% for RPBE-D3 and 17% for HSE06-D3. In 70 random cases, two searches that were at least as thorough as this one differed by over 0.05 eV in five (by up to 1.2 eV, or about 50%), and in a sixth only one of them found a minimum with the molecule whole. So a lower structure is missed in a few per cent or more. In 25 cases, 1.3 to 2 times the area moved the energy by 0.02 eV on average (1%), and 0.19 at most. In 27 cases on nine crystalline faces, a slab half as thick again moved it by 0.01 eV on average (1%) and 0.08 at most, but on rutile TiO₂(110) the thickness moved it by up to 0.3 eV (12%).", "doubts": ["Some of these results are doubtful; see the notes after them."], "outcome": "No start stayed whole when DFT relaxed it, even one that began with no bond to the surface, so there is no value for the whole adsorbate. The rest is for the lowest product of those starts or of the same at other sites, which needn't be the lowest that there is.", "energy_of_that_product_eV": {"r²SCAN+rVV10": -3.85, "rev-vdW-DF2": -3.65, "RPBE-D3": -3.58, "HSE06-D3": null}, "why_null": {"HSE06-D3": "It was run only on the first mesh, which is too coarse for this state."}, "agreement": "The 3 functionals agree on the sign. They span 0.27 eV, or 7% of r²SCAN+rVV10's value.", "energy_from_the_free_adsorbate_on_the_first_mesh_which_is_too_coarse_eV": {"r²SCAN+rVV10": -4.12, "rev-vdW-DF2": -3.91, "RPBE-D3": -3.84, "HSE06-D3": -2.15}, "in_r²SCAN+rVV10": {"geometry": {"about": "A bond here is a distance within 0.4 Å of the sum of two covalent radii, or 0.3 Å with H.", "binding": "It is split into 2 × F (bonded to the surface's Zn). Within the adsorbate 1 F–F bond opened.", "bonds_to_the_surface": {"adsorbate F to surface Zn (which had bonds to 3 O)": {"ang": [1.98, 1.98, 1.98, 1.98], "bond_index_ICOBI": [0.19, 0.19, 0.19, 0.19]}}, "height_of_its_lowest_F_over_the_outermost_O_ang": 1.42, "largest_move_in_the_slab_but_for_H_ang": {"Zn": 0.45}, "shortest_distance_to_its_periodic_images_ang": 5.2}, "rVV10's_term_within_the_whole_eV": -0.11, "bader_charges_e": {"net_on_the_adsorbate's_atoms": -1.5, "at_its_closest_bonds_before_and_after": {"adsorbate F": [0.0, -0.75], "surface Zn (which had bonds to 3 O)": [1.25, 1.35]}}, "dipole_of_the_free_adsorbate_debye": 0.0, "shift_of_the_vacuum_level_on_adsorption_eV": 0.82, "other_relaxed_structures": [{"binding": "It is split into 2 × F (bonded to the surface's Zn). Within the adsorbate 1 F–F bond opened. Within the slab 2 Zn–O bonds opened.", "energy_from_the_same_zero_eV": -3.32}], "structure": {"about": "In Å, from the slab's nearest atom, with z along the outward normal.", "cell_ang": [[12.903, 0.0, 0.0], [0.0, 10.392, 0.0], [0.0, 0.0, 26.0]], "adsorbate": ["F 1.42 -0.33 1.34", "F 1.42 4.86 1.34"], "nearest_atoms_of_the_slab": ["Zn 0.00 0.00 0.00", "Zn 2.84 0.00 0.00", "Zn 2.84 5.20 0.00", "Zn 0.00 5.20 0.00", "O 1.42 4.46 -1.18", "O 1.42 -0.74 -1.18", "O -0.17 1.88 -0.11", "O 3.00 1.88 -0.11", "O -0.17 7.08 -0.11", "O 3.00 7.08 -0.11", "Zn 1.42 2.56 -0.89", "Zn 1.42 -2.64 -0.89", "O 4.55 -0.63 -0.85", "O 4.56 4.56 -0.85", "O -1.72 4.56 -0.85", "O -1.72 -0.63 -0.85"]}}, "orbital_levels_from_the_vacuum_eV": {"about": "A thin slab's edges differ from a thick crystal's, and may be those of either face. An empty level within 1.2 eV of the vacuum is left out.", "r²SCAN+rVV10": {"clean_slab_over_the_whole_zone": {"highest_filled": -5.9, "lowest_empty": -4.64}, "free_adsorbate": {"highest_filled": -9.88, "lowest_empty": -5.14}, "with_the_adsorbate_on_the_mesh": {"highest_filled": -6.75, "lowest_empty": -6.65, "shares_of_those_on_the_adsorbate": [0.0, 0.0]}}, "HSE06": {"clean_slab_over_the_whole_zone": {"highest_filled": -6.7, "lowest_empty": -4.16}, "free_adsorbate": {"highest_filled": -11.32, "lowest_empty": -4.13}, "with_the_adsorbate_on_the_mesh": {"highest_filled": -7.34, "lowest_empty": -7.19, "shares_of_those_on_the_adsorbate": [0.0, 0.0]}}}, "notes_on_the_results": {"doubts": ["In HSE06, the DFT code gave the warning gap_may_close for the slab with the adsorbate.", "With the adsorbate the slab has little or no gap in r²SCAN+rVV10, so the energy may depend more than usual on the cell, the mesh and the functional."]}, "runs_below": "They are those on the slab with its adsorbate, and any that ran out of memory. The references' had like inputs, and are left out with their warnings. The first steps were stopped after six on purpose, which the DFT code can call a failure.", "run_times": ["search for poses with the learned potential PET-MAD-S 1.6.0 and D3 (130 atoms): 598 s on 16 vCPUs (Intel Xeon).", "r²SCAN+rVV10 first steps from several poses in the DFT code, 2 runs (130 atoms): 305 to 564 s each on 8 vCPUs (Intel Xeon).", "r²SCAN+rVV10 relaxation, 3 runs (130 atoms): 145 to 234 s each on 8 vCPUs (AMD EPYC, Intel Xeon).", "relaxations with a learned potential, and not DFT (130 atoms): 20 s on one shared H100.", "r²SCAN+rVV10 single point, 2 runs (130 atoms): 784 to 1,263 s each on 8 vCPUs (Intel Xeon).", "rev-vdW-DF2 and RPBE single points (130 atoms): 45 s on 8 vCPUs (Intel Xeon).", "HSE06 single point (130 atoms): 959 s on 8 vCPUs (Intel Xeon).", "r²SCAN+rVV10 single point, 2 runs (130 atoms): 162 to 210 s each on 16 vCPUs (Intel Xeon).", "rev-vdW-DF2 single point (130 atoms): 126 s on 16 vCPUs (Intel Xeon).", "RPBE single point (130 atoms): 73 s on 16 vCPUs (AMD EPYC)."]}